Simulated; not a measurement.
{"formula": "Sr3Co4Sn4", "space_group": "I-43m", "property": "orbital make-up of the electronic states", "method": {"name": "r²SCAN, with Löwdin's projections of the states", "program": "our DFT code", "known_error": "In our tests on 61 crystals, our DFT code and VASP agreed within 0.05 eV on a centre and 1 point on a share nine times in ten, but another choice of orbitals often changes a share by 10 to 60% of itself, and typically moves a centre by 0.1 eV, or by 0.3 for an early metal's d and 0.7 for a metal's p."}, "notes": ["Our DFT code projects the states on free atoms' orbitals, made orthogonal by Löwdin's method, and our own script averages over energy, so counts and shares are approximate.", "A shell's centre is the mean energy of the middle 80% of its filled states, over all its element's atoms, and its marks are the means around their 10% and 90% points. Its count includes its share of the bonds, so a formally empty shell has one too.", "Energies are from the Fermi level, and states are counted down to −12 eV, or −17 for Sn 5s and Sn 5p. A shell may have gaps between its marks, so its centre is a mean and needn't be a level. Weight in a distant band can pull a mark far out, and the centre too.", "Densities of states are of both spins, and are converged to about 5%, except beside narrow peaks and in dips. Those at the Fermi level are averaged over about 0.1 eV, so beside a steep edge they take in its tail.", "The rest of the states lies in shells that aren't named, such as most elements' outer s, or in no orbital, as between the atoms. Most metals' empty p shells aren't projected on, so their neighbours' counts and shares take in part of that weight.", "The empty d shell of Sr is projected on for the shares, and not for the counts.", "The d shell of Sr is wide enough to take in part of the neighbours' states, so its weight at the Fermi level can be too high.", "These states are calculated without spin–orbit coupling, which would split Sn 5p.", "The remaining notes are on the crystal's structure and ground state.", "r²SCAN puts the magnetic metals Cr, Fe and Co too low in energy beside many of their compounds, so one that has been made can seem unstable, most of all where that element is among its competing phases.", "A non-collinear magnetic order, of which none was calculated, may be lower.", "r²SCAN can give a metal moments that are too large, or that the real one lacks, and can choose the wrong order."], "caution": "The crystal's structure or ground state is in some doubt; see the notes after the results.", "values": {"filled_shells": {"Co 3d": {"electrons_per_atom": 7.8, "centre_eV": -2.38, "lower_mark_eV": -3.9, "upper_mark_eV": -0.8}, "Sn 5s": {"electrons_per_atom": 1.6, "centre_eV": -7.67, "lower_mark_eV": -8.8, "upper_mark_eV": -4.2}, "Sn 5p": {"electrons_per_atom": 3.5, "centre_eV": -2.46, "lower_mark_eV": -4.5, "upper_mark_eV": -0.7}}, "states_at_the_fermi_level_per_eV_per_atom": 0.47, "mean_states_per_eV_per_atom_in_ranges_from_the_fermi_level": {"−1.5 to 0 eV": 0.76, "−0.3 to 0 eV": 0.59, "0 to 0.3 eV": 0.4, "0 to 1.5 eV": 0.72}, "shares_at_the_fermi_level_percent": {"Co 3d": 54, "Sn 5p": 23, "Sr 4d": 15, "Sn 5s": 1, "the rest": 6}, "states_at_the_fermi_level_per_eV_per_atom_of_its_element": {"Sr 4d": 0.26, "Co 3d": 0.69, "Sn 5s": 0.018, "Sn 5p": 0.3}}, "structure": {"cell": {"a": 7.987}, "sites": [["Sr", "6b", 0, 0.5, 0.5], ["Co", "8c", 0.1138, 0.1138, 0.1138], ["Sn", "8c", 0.3016, 0.3016, 0.3016]], "relaxed_in": "r²SCAN", "starting_structure": "a calculated one from the Alexandria database"}, "ground_state": {"method": "r²SCAN", "program": "our DFT code", "energy_above_hull_meV_per_atom": 210, "magnetic_order": "ferrimagnetic", "kind_of_order_is_decided_in_this_method": false}, "notes_on_the_results": {"notes": ["Within 1.5 eV of the Fermi level the density of states, per eV and atom and averaged over about 0.1 eV, is highest (1.15) at the lower end of that range. Within 1.5 eV of the Fermi level it is lowest (0.34) at +0.15 eV.", "The remaining notes are on the crystal's structure and ground state.", "The magnetic order is undecided, since the lowest states are too close to rank with confidence.", "In its magnetic order, a distortion strains the crystal by up to 1.9% and shifts atoms by up to 0.09 Å, which is averaged out in the structure that is given."]}, "run_times": {"this_property": ["Our DFT code, r²SCAN single point with density of states, 2 runs (11 atoms, 6×6×6 k-mesh, 12×12×12 k-mesh for the density of states, spin-polarised): 5.5 to 8.1 min each on 16 vCPUs (Intel Xeon).", "Of these, the runs added for the analysis of the shells (methods run: r²SCAN) used 2.2 vCPU-hours.", "Of these, the runs added for the analysis of the Fermi level (methods run: r²SCAN) used 89 vCPU-minutes.", "A calculation may also rest on runs that weren't added for it."]}}